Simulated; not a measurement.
{"formula": "C5H6ClN3O3", "space_group": "P2_1/c", "property": "effective masses", "method": {"name": "r²SCAN+rVV10 without spin–orbit coupling or phonons, as the bare bands' conductivity masses, averaged over each edge's carriers at 300 K", "program": "The DFT code and BoltzTraP2 26.3.1"}, "notes": ["A carrier's mass is the harmonic mean over directions.", "The distance to the next band is the least at one k-point, among the states within 0.1 eV of the edge.", "Values are capped at 50 mₑ. A heavier mass is only rough, and the interpolation's noise can make it far too light.", "Coordinates of k are in the reciprocal axes of the conventional cell.", "The remaining notes are on the crystal's structure and ground state.", "In a crystal of molecules, the gap in r²SCAN+rVV10 was typically 35 to 45% narrower than by G₀W₀ in our tests."], "values": {"electron_mass_mₑ": 4.3, "electron_masses_by_direction_mₑ": {"along a": 1.5, "along b": "over 50", "normal to the ab plane": "over 50"}, "electron_density_of_states_mass_mₑ": 6.8, "effective_density_of_conduction_states_at_300_K_per_cm3": 4.4e+20, "conduction_bottom_at": "Γ", "distance_to_the_next_conduction_band_eV": 0.0, "hole_mass_mₑ": 9.5, "hole_masses_by_direction_mₑ": {"at 7° from [10−1]": 4.7, "at 26° from the normal to the bc plane": 14, "along b": 29}, "hole_density_of_states_mass_mₑ": 11, "effective_density_of_valence_states_at_300_K_per_cm3": 9.3e+20, "valence_top_at": "near k = (0.37, 0.06, 0.24)", "distance_to_the_next_valence_band_eV": 0.0}, "structure": {"cell": {"a": 4.598, "b": 12.913, "c": 12.419, "beta": 103.71}, "sites": [["C", "4e", 0.0398, 0.1294, 0.3313], ["C", "4e", 0.0928, 0.7304, 0.5186], ["C", "4e", 0.1159, 0.5978, 0.0933], ["C", "4e", 0.1329, 0.2336, 0.3313], ["C", "4e", 0.1789, 0.6684, 0.0158], ["H", "4e", 0.1005, 0.0761, 0.2728], ["H", "4e", 0.1231, 0.1236, 0.9053], ["H", "4e", 0.1386, 0.6705, 0.4639], ["H", "4e", 0.1889, 0.5181, 0.0925], ["H", "4e", 0.3593, 0.219, 0.2112], ["H", "4e", 0.3727, 0.1563, 0.7719], ["O", "4e", 0.2278, 0.5044, 0.4073], ["O", "4e", 0.4631, 0.1231, 0.1165], ["O", "4e", 0.4642, 0.5255, 0.6982], ["N", "4e", 0.0563, 0.2007, 0.9052], ["N", "4e", 0.2918, 0.2302, 0.763], ["N", "4e", 0.4354, 0.5337, 0.3643], ["Cl", "4e", 0.3534, 0.6267, 0.9148]], "relaxed_in": "r²SCAN+rVV10", "starting_structure": "a measured one from the Crystallography Open Database"}, "ground_state": {"method": "r²SCAN+rVV10", "program": "dft", "energy_above_hull_meV_per_atom": 417, "magnetic_order": "none"}, "notes_on_the_results": {"notes": ["Electrons, whose edge lies at Γ: 1.46 mₑ along a, 120 along b and 190 normal to the ab plane, with a harmonic mean of 4.28. Their density-of-states mass, with all bands and valleys, is 6.76 mₑ. At the edge's own wavevector, the next band lies 0.01 eV higher. Among the states within 0.1 eV of the edge, that vertical distance falls to zero.", "The remaining notes are on the crystal's structure and ground state.", "Its volume ends 8% smaller than in the measured structure from which it began. The calculation leaves out thermal and zero-point expansion."], "on_the_method": {"known_error": "We have no test on crystals of molecules or on bands as narrow as its electrons' and holes', whose masses depend strongly on the functional, and whose real carriers often hop as small polarons."}}, "run_times": {"this_property": ["r²SCAN+rVV10 single point with band energies, 6 runs (72 atoms, 20 k-points): from 26 s (bands at 1 k-point) to 4.2 min (bands at 320 k-points) on 16 vCPUs (Intel Xeon), summing to 11 min.", "BoltzTraP2, band interpolation and Boltzmann transport (72 atoms, 12 bands, 313 irreducible k-points): 4 s on 4 vCPUs (Intel Xeon).", "Together these used 3.1 vCPU-hours."]}}